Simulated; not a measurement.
{"fragment": "BHCl2", "formula": "BHCl2", "face": "Ir(111)", "about": "Part of a network of reactions for the thermal atomic layer deposition of Ir on itself. The slab was cut from the crystal at rev-vdW-DF2's lattice (a = 3.859 Å), and is 11.1 Å thick, with its lowest 67% of atoms held. In rev-vdW-DF2's tests of this slab with Cl, CO and an adatom, a finer k-mesh than the energies' moved an energy of adsorption by up to 0.02 eV (1.0%), a wider cell (where the site was the same) by 0.05 eV (2.3%), and more held layers by 0.06 eV (2.9%), where the percentages are of those energies' mean size.", "method": "Plane-wave PAW DFT. rev-vdW-DF2 made the structures and vibrations, from starts that learned potentials proposed, and r²SCAN+rVV10, optB88-vdW and RPBE are single points on those structures. optB88-vdW is close kin to rev-vdW-DF2, so their agreement shows little, and RPBE has no dispersion, so it binds large fragments too weakly. A star marks what is adsorbed. Each fragment is alone in its cell on a clean face, where a film that grows is crowded and rough. Energies are electronic, with no zero-point energy unless they say so. The slab is Ir96, with its lowest 64 atoms held, in a cell of 1.03 nm² by 27.5 Å, with a dipole correction. Its k-mesh is 2×2 shifted for structures and 3×3 shifted for energies, which are extrapolated from a Gaussian smearing of 0.2 eV. Each energy had a search for lower electronic states. rev-vdW-DF2's also tested for a magnet, and the other methods have spin only where it found one. Free molecules and solids were relaxed in rev-vdW-DF2 too, in cells and meshes of their own, and each method has one cutoff for them and the slab. Atoms count as bonded within 1.22 times the sum of their covalent radii plus 0.1 Å, and hollows of different stacking aren't told apart. Wavenumbers are with the slab held still, so by the reduced mass the stretch of a bond to one of its atoms is too low, by up to about half where that atom is much the lighter.", "search": "The learned potential PET-MAD relaxed 112 starts, which were made by docking it at random sites. It then tried 64 changes to the lowest. Another learned potential relaxed 144 more starts. DFT relaxed 3 of the proposed structures.", "known_errors": ["Against 9 binding energies of H, O and small molecules on Ru, Rh and Ir, derived from measurements, the mean absolute error was 0.33 eV (29% of the mean size) in rev-vdW-DF2, 0.49 (43%) in r²SCAN+rVV10, 0.33 (29%) in optB88-vdW and 0.29 (25%) in RPBE. In rev-vdW-DF2, all of them were too strong. RPBE's error is mostly that of NH₃ and two alkanes, which it binds too weakly or not at all. In rev-vdW-DF2, 7 differences between them of over 0.2 eV (0.61 on average) were 25% off, and 100% had the right sign. So rev-vdW-DF2 missed our pass mark (0.2 eV and 25%, with differences under 50% off and 85% right in sign). Trends between faces are barely tested. No measured case had a halogen, a precursor or a large ligand, or was on Mo or a compound.", "A random 75 early fragments were searched again, about three times as hard and from another seed. In rev-vdW-DF2 that found a state over 0.1 eV lower (3% of a mean formation energy) in 6 of them, by at most 0.8 eV. The larger ones among them had had about 50 to 65 starts on PET-MAD, where later ones have 112."], "first_starts_that_became_something_else_on_PET-MAD": {"BCl2* + H*": 87, "BCl* + Cl* + H*": 1}, "adsorption_energy_eV": {"reaction": "BHCl2(g) → BHCl2*", "rev-vdW-DF2": -1.3, "r²SCAN+rVV10": -1.61, "optB88-vdW": -1.25, "RPBE": -0.16, "range": "1.45 eV, 134% of their mean size (0.36 eV without RPBE)", "signs": "agree"}, "formation_energy_eV": {"reaction": "2 HCl(g) + BH3(g) → BHCl2* + 2 H2(g)", "rev-vdW-DF2": -3.08, "r²SCAN+rVV10": -3.39, "optB88-vdW": -3.04, "RPBE": -1.78, "range": "1.61 eV, 57% of their mean size (0.35 eV without RPBE)", "signs": "agree"}, "desorption": {"about": "Whole, by detailed balance with an ideal gas, assuming that every collision sticks with no barrier, on 15 sites a nm². It may react sooner. The adsorbate's atoms vibrate harmonically on a rigid slab, with imaginary modes and those under 50 cm⁻¹ raised to that, which understates the entropy of what is loosely bound.", "°C": [200, 300, 400], "rev-vdW-DF2_zero_point_change_on_adsorbing_eV": 0.01, "free_energy_of_adsorption_at_10_Pa_eV": {"rev-vdW-DF2": [0.0, 0.26, 0.52], "r²SCAN+rVV10": [-0.31, -0.05, 0.21], "optB88-vdW": [0.06, 0.32, 0.58]}, "log10_rate_constant_per_s": {"rev-vdW-DF2": [4.0, 6.2, 7.8], "r²SCAN+rVV10": [0.7, 3.5, 5.5], "optB88-vdW": [4.5, 6.7, 8.2], "range": [3.8, 3.2, 2.7]}, "unbound_at_this_structure_or_too_weakly_bound_for_a_rate_in": ["RPBE"]}, "in_rev-vdW-DF2": {"bonded": "Cl to 1 Ir (×2); B to 1 Ir", "bonds_to_the_slab_Å": {"Cl1–Ir(s)": [2.44], "B2–Ir(s)": [2.14], "Cl4–Ir(s)": [2.44]}, "own_bonds_Å": {"Cl1–B2": 1.95, "B2–H3": 1.2, "B2–Cl4": 1.95}, "bader_charge_e": -0.16, "bader_charges_e": {"Cl1": -0.49, "B2": 1.37, "H3": -0.55, "Cl4": -0.49}, "work_function_eV": {"clean": 5.75, "with_it": 5.54}, "d_band_centre_of_the_bonded_atoms_when_clean_eV": -2.13, "largest_move_of_a_slab_atom_Å": 0.13, "wavenumbers_cm-1": "70 97 113 211 218 253 421 430 474 806 875 2536", "poses_and_their_eV_above_it_on_the_structures_mesh": [["Cl to 1 Ir (×2); B to 1 Ir", 0.0], ["Cl to 1 Ir (×2); B to 1 Ir", 0.06]], "structure_Å": "Cl1 0.00 0.00 2.44; B2 -0.31 1.90 2.16; H3 -1.04 2.32 3.01; Cl4 1.49 2.59 2.44; Ir(s) 0.45 -0.16 0.05; Ir(s) -0.90 2.25 0.13; Ir(s) 1.85 2.28 0.05"}, "doubts": ["Some of these results are doubtful; see the notes after them."], "notes_on_the_results": {"doubts": ["In DFT 1 of its 3 starts didn't stay whole, and the lowest of those became BCl2* + H*, so this minimum may be a high and short-lived one, whose energy is no guide to how strongly the face binds it."]}, "run_times": ["a search for a fragment's poses with the learned potential PET-MAD (100 atoms): 480 s on 16 vCPUs (Intel Xeon).", "relaxations with a learned potential, and not DFT (100 atoms): 14 s on one shared H100.", "rev-vdW-DF2 relaxation of a slab, 4 runs (96 to 100 atoms): 58 to 275 s each on 16 vCPUs (AMD EPYC, Intel Xeon).", "rev-vdW-DF2 single point on a slab, with a search for lower electronic states, 3 runs (96 to 100 atoms): 30 to 471 s each on 16 vCPUs (AMD EPYC).", "r²SCAN+rVV10 single point on a slab, with a search for lower electronic states, 2 runs (96 to 100 atoms): 206 to 342 s each on 16 vCPUs (AMD EPYC, Intel Xeon).", "optB88-vdW single point on a slab, with a search for lower electronic states, 2 runs (96 to 100 atoms): 52 to 91 s each on 16 vCPUs (AMD EPYC).", "RPBE single point on a slab, with a search for lower electronic states, 2 runs (96 to 100 atoms): 39 to 86 s each on 16 vCPUs (AMD EPYC).", "rev-vdW-DF2 force constants of an adsorbate by finite differences in the DFT code (100 atoms): 767 s on 16 vCPUs (Intel Xeon)."]}